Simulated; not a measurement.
{"formula": "La6RuIr2Br3", "space_group": "C2/m", "property": "Bader charges", "method": {"name": "r²SCAN+rVV10, with Bader's analysis of the density", "program": "our DFT code", "known_error": "In our tests on over 100 crystals, our DFT code's and VASP's mean charges of an element differed by 0.01 e in the median, and by about 0.3 e at most, in perchlorates, where our DFT code's match a calculation with all the electrons."}, "notes": ["Sites are numbered by element in the order of the structure's list, and are given only where an element's atoms differ by 0.05 e or more.", "A Bader charge is not an oxidation state: in a salt it's usually smaller, and in an alloy it also counts how the atoms share the space.", "Our own script averages the atoms' charges, and gives any maximum of the density on a bond between two like atoms of a non-metal or metalloid to those atoms.", "Electrons between the atoms, as in an electride, count as an atom's unless the density has a maximum there.", "The values leave out spin–orbit coupling."], "structure": {"cell": {"a": 19.717, "b": 4.154, "c": 9.152, "beta": 111.02}, "sites": [["La", "4i", 0.1528, 0, 0.1096], ["La", "4i", 0.1777, 0, 0.5537], ["La", "4i", 0.4901, 0, 0.7825], ["Ru", "2a", 0, 0, 0], ["Ir", "4i", 0.3331, 0, 0.6656], ["Br", "2c", 0, 0, 0.5], ["Br", "4i", 0.3337, 0, 0.1661]], "relaxed_in": "r²SCAN+rVV10", "starting_structure": "a calculated one from the Alexandria database"}, "values": {"mean_charges_e": {"La": 1.39, "Ru": -1.84, "Ir": -1.99, "Br": -0.85}, "charges_of_unlike_sites_e": {"La1": 1.38, "La2": 1.44, "La3": 1.35}, "mean_basin_volumes_Å3": {"La": 24.3, "Ru": 30.6, "Ir": 32.9, "Br": 35.9}}, "ground_state": {"method": "r²SCAN+rVV10", "program": "our DFT code", "energy_above_hull_meV_per_atom": 0, "magnetic_order": "none"}, "run_times": {"this_property": ["Our DFT code, r²SCAN+rVV10 single point with Bader charges (12 atoms, 288 k-points): 48 s on 16 vCPUs (Intel Xeon)."]}}